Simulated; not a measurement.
{"material": "TaRh₃ on ZnO(10-10)", "family": "contacts to zinc oxide and gallium oxide", "design": {"semiconductor": "ZnO", "face": "(10-10)", "contact": "TaRh3"}, "name": "TaRh₃ on ZnO(10-10)", "semiconductor": "ZnO", "semiconductor_face": "(10-10)", "contact": "TaRh3", "contact_structure": "relaxed from COD 1537859", "contact_space_group": "Pm-3m", "spin": "none, so any magnetic order is left out", "terminating_element": null, "segregated_element": null, "method": "Periodic cells of alternating semiconductor and contact, each with two interfaces and its own orientation of the contact, which takes the strain. The learned potential PET-MAD chose each cell's endings and arrangement. Our DFT code then relaxed all but the semiconductor's middle in r²SCAN (PAW, 480 eV). A barrier joins r²SCAN's Fermi level to the bulk's HSE06 band edges through the electrostatic potential in that middle, with spin–orbit coupling in the valence edge. It and the interface energy are means of the cell's two interfaces. The interface energy is against the bulk semiconductor and the strained contact, whose strain energy is the learned potential's, at the chemical potentials given, which are in the middle of any range that is left free, and against the pure element for any added atoms. That with no reservoir has each cell at the potentials that favour it least, of those that the two crystals allow. A relaxation has settled once its forces are under 0.12 eV/Å and the next step promises under 0.03 eV, or once they are under 0.35 eV/Å and two steps have gained under 0.03 eV.", "check_against_measurements": {"summary": "This method failed its comparison with measurements on such contacts. Against published electron barriers of 28 contacts on ZnO and β-Ga₂O₃, it was 0.57 eV off (root mean square), and 0.28 eV too low on average. The difference between two contacts was 0.75 eV off, which is worse than the 0.25 eV of predicting none, as it makes barriers vary with the metal far more than measured ones do. Compounds and interface energies are unchecked. That comparison came before the search was made to favour stoichiometric faces, and a rerun of most of its cases was still worse than predicting none. The calculated gaps of ZnO and β-Ga₂O₃ are only 2.50 and 4.19 eV, against a measured 3.35 (as quoted in Allen's thesis, University of Canterbury, 2008) and 4.88 (as quoted by Mock et al., Physical Review B 96, 245205, 2017), so hole barriers are probably too low. So these values are this method's, and aren't known to be a real contact's.", "properties": {}}, "notes": ["with one cell, the barrier is that of the arrangement found, and another search could give a different one", "every interface is clean and at 0 K; the search lets the outer 3 to 4 Å of each crystal mix, which for a reactive metal can take up most or all of the contact, as that may be only 11 Å thick", "the search is short and can miss the lowest arrangement, and the barriers have no image lowering or band bending", "the k-mesh is shifted to leave out the zone's centre, so states at a band's very edge aren't sampled; a negative barrier means that the Fermi level lies in the band, and its size is rough", "VASP supplied the band edges' small steps from the k-mesh to the true extrema, and the spin–orbit shift", "in choosing the cells, any more or less O than a stoichiometric face has was priced at whichever end of the semiconductor's range of chemical potentials favours it least"], "caution": "Some of these results are doubtful; see the notes after them.", "electron_barrier_eV": 0.02, "hole_barrier_eV": 2.48, "hse06_band_gap_eV": 2.5, "interface_energy_J_per_m2": 1.89, "interface_energy_with_no_reservoir_J_per_m2": 1.89, "values_are": "means over the cells", "cells_without_a_result": 0, "barrier_standard_error_eV": 0.27, "barrier_standard_error_is": "from the 0.27 eV by which such a contact's cells usually scatter", "chemical_potentials_against_the_elements_eV": {"Zn": -1.64, "O": -1.64, "Ta": -1.3, "Rh": -0.43}, "cells": [{"contact_face": "(111)", "contact_strains_percent": [2.7, -4.4], "area_angstrom2": 50.8, "formula": "O54Rh36Ta12Zn54", "electron_barrier_eV": 0.02, "hole_barrier_eV": 2.48, "interface_energy_J_per_m2": 1.89, "k_mesh": [6, 4, 1], "largest_force_eV_per_angstrom": 0.051, "relaxation_settled": true, "thickest_mixed_layer_angstrom": 0.0, "contact_atoms": 48, "contact_atoms_over_3.6_angstrom_from_the_semiconductors": 32, "structure_from_the_learned_potential": {"lattice_angstrom": [[0.0, 5.226, 0.0], [-9.716, 0.0, 0.0], [-2.288, 0.017, 39.319]], "species": ["Ta", "Ta", "Rh", "Rh", "Rh", "Rh", "Rh", "Rh", "Rh", "Rh", "Rh", "Rh", "Rh", "Rh", "Ta", "Ta", "O", "O", "Zn", "O", "Zn", "Zn", "Zn", "O", "Zn", "O", "O", "Zn", "O", "Zn", "O", "O", "Zn", "Zn", "Zn", "O", "Zn", "O", "Zn", "O", "O", "O", "O", "Zn", "Zn", "Zn", "Zn", "O", "Zn", "O", "Zn", "O", "Zn", "O", "Zn", "O", "Zn", "O", "Zn", "O", "Zn", "O", "Zn", "O", "Zn", "O", "Zn", "O", "Zn", "O", "Zn", "O", "Zn", "O", "Zn", "O", "Zn", "O", "Zn", "O", "Zn", "O", "Zn", "O", "Zn", "O", "Zn", "O", "Zn", "O", "Zn", "O", "Zn", "O", "Zn", "Zn", "Zn", "O", "O", "O", "O", "Zn", "O", "Zn", "O", "Zn", "Zn", "Zn", "O", "O", "Zn", "O", "Zn", "O", "O", "Zn", "O", "Zn", "Zn", "Zn", "O", "Zn", "O", "O", "Ta", "Ta", "Rh", "Rh", "Rh", "Rh", "Rh", "Rh", "Rh", "Rh", "Rh", "Rh", "Rh", "Rh", "Ta", "Ta", "Rh", "Rh", "Rh", "Rh", "Rh", "Rh", "Ta", "Ta", "Rh", "Rh", "Rh", "Rh", "Rh", "Rh", "Ta", "Ta"], "cartesian_positions_angstrom": [[-4.609, 1.996, -16.313], [-9.451, 4.613, -16.282], [-7.037, 3.305, -16.352], [-2.109, 3.343, -16.33], [-4.557, 4.599, -16.334], [-2.196, 0.71, -16.264], [-9.418, 1.97, -16.254], [-6.976, 0.697, -16.267], [-5.515, 3.294, -14.19], [-3.048, 2.201, -14.152], [-7.897, 4.527, -14.14], [-0.614, 0.679, -14.11], [-5.352, 0.647, -14.128], [-0.538, 3.289, -14.062], [-7.761, 1.856, -13.887], [-2.95, 4.842, -13.416], [-4.374, 0.121, -12.149], [-1.666, 0.248, -12.063], [-4.549, 2.361, -12.085], [-7.866, 1.355, -12.058], [-1.722, 2.362, -12.012], [-8.831, 3.335, -11.961], [-8.061, 0.24, -10.395], [-4.843, 3.056, -10.308], [-4.835, 5.047, -10.241], [-1.643, 3.08, -10.2], [-8.178, 3.47, -10.174], [-1.589, 5.064, -10.127], [-6.414, 0.623, -9.408], [-6.541, 2.616, -9.411], [-9.692, 0.64, -9.357], [-3.236, 0.488, -9.308], [-3.273, 2.458, -9.246], [-9.711, 2.601, -9.227], [-6.477, 5.213, -7.509], [-6.483, 3.225, -7.539], [-9.691, 5.224, -7.452], [-3.251, 3.185, -7.448], [-3.244, 5.164, -7.397], [-0.005, 3.247, -7.412], [-8.072, 0.633, -6.557], [-1.609, 0.608, -6.544], [-4.876, 0.605, -6.546], [-4.899, 2.585, -6.532], [-8.069, 2.614, -6.523], [-1.627, 2.584, -6.498], [-4.862, -0.0, -4.655], [-4.862, 3.243, -4.687], [-1.617, 0.002, -4.65], [-1.621, 3.25, -4.665], [-8.095, 0.012, -4.665], [-8.093, 3.255, -4.677], [-6.478, 2.62, -3.74], [-6.478, 0.64, -3.74], [-3.239, 2.62, -3.74], [-3.239, 0.64, -3.74], [0.0, 2.62, -3.74], [0.0, 0.64, -3.74], [-3.239, 0.008, -1.87], [-3.239, 3.253, -1.87], [0.0, 0.008, -1.87], [0.0, 3.253, -1.87], [-6.478, 0.008, -1.87], [-6.478, 3.253, -1.87], [-4.858, 2.62, -0.935], [-4.858, 0.64, -0.935], [-1.619, 2.62, -0.935], [-1.619, 0.64, -0.935], [-8.097, 2.62, -0.935], [-8.097, 0.64, -0.935], [-1.619, 0.008, 0.935], [-1.619, 3.253, 0.935], [-8.097, 0.008, 0.935], [-8.097, 3.253, 0.935], [-4.858, 0.008, 0.935], [-4.858, 3.253, 0.935], [-3.239, 2.62, 1.87], [-3.239, 0.64, 1.87], [0.0, 2.62, 1.87], [0.0, 0.64, 1.87], [-6.478, 2.62, 1.87], [-6.478, 0.64, 1.87], [0.0, 0.008, 3.74], [0.0, 3.253, 3.74], [-6.478, 0.008, 3.74], [-6.478, 3.253, 3.74], [-3.239, 0.008, 3.74], [-3.239, 3.253, 3.74], [-1.616, 2.615, 4.656], [-1.616, 0.633, 4.685], [-8.099, 2.627, 4.666], [-8.1, 0.645, 4.676], [-4.86, 2.618, 4.651], [-4.856, 0.64, 4.663], [-4.851, 5.204, 6.499], [-8.124, 5.234, 6.523], [-1.579, 5.204, 6.531], [-1.6, 3.225, 6.546], [-4.868, 3.228, 6.543], [-8.122, 3.252, 6.557], [-6.473, 0.644, 7.41], [-3.233, 2.561, 7.399], [-3.226, 0.582, 7.446], [-6.502, 2.621, 7.454], [-9.711, 0.621, 7.537], [-9.716, 2.609, 7.511], [-6.484, 5.227, 9.227], [-3.204, 5.085, 9.246], [-3.241, 3.115, 9.309], [-6.502, 3.266, 9.356], [-9.654, 5.24, 9.41], [-0.061, 3.248, 9.408], [-4.888, 2.467, 10.13], [-8.016, 0.872, 10.169], [-4.835, 0.483, 10.198], [-1.642, 2.451, 10.245], [-1.634, 0.46, 10.306], [-8.132, 2.866, 10.397], [-7.36, 0.742, 11.958], [-4.753, 4.995, 12.011], [-8.328, 3.987, 12.055], [-1.92, 4.997, 12.086], [-4.812, 2.875, 12.067], [-2.1, 2.75, 12.155], [-3.526, 2.239, 13.418], [-8.433, 4.484, 13.883], [-5.945, 0.687, 14.062], [-5.856, 3.304, 14.108], [-1.127, 3.273, 14.125], [-8.3, 1.929, 14.138], [-3.432, 4.831, 14.151], [-0.961, 0.694, 14.195], [-9.22, 3.325, 16.265], [-6.779, 4.596, 16.25], [-4.282, 3.339, 16.262], [-1.923, 2.001, 16.333], [-4.373, 0.747, 16.331], [-9.158, 0.708, 16.354], [-6.748, 2.014, 16.284], [-1.874, 4.622, 16.315], [-7.612, 3.314, 18.524], [-2.755, 0.714, 18.555], [-5.167, 2.024, 18.558], [-0.305, 4.627, 18.556], [-7.592, 0.698, 18.543], [-2.759, 3.323, 18.55], [-5.177, 4.633, 18.475], [-0.344, 2.011, 18.515], [-6.009, 0.711, 20.768], [-1.175, 3.312, 20.776], [-3.602, 4.638, 20.76], [-8.463, 2.016, 20.761], [-6.014, 3.327, 20.763], [-1.156, 0.702, 20.794], [-3.594, 2.021, 20.846], [-8.427, 4.625, 20.805]]}, "structure_relaxed_in_r2scan": {"lattice_angstrom": [[0.0, 5.226, 0.0], [-9.716, 0.0, 0.0], [-2.316, 0.009, 39.299]], "species": ["Ta", "Ta", "Rh", "Rh", "Rh", "Rh", "Rh", "Rh", "Rh", "Rh", "Rh", "Rh", "Rh", "Rh", "Ta", "Ta", "O", "O", "Zn", "O", "Zn", "Zn", "Zn", "O", "Zn", "O", "O", "Zn", "O", "Zn", "O", "O", "Zn", "Zn", "Zn", "O", "Zn", "O", "Zn", "O", "O", "O", "O", "Zn", "Zn", "Zn", "Zn", "O", "Zn", "O", "Zn", "O", "Zn", "O", "Zn", "O", "Zn", "O", "Zn", "O", "Zn", "O", "Zn", "O", "Zn", "O", "Zn", "O", "Zn", "O", "Zn", "O", "Zn", "O", "Zn", "O", "Zn", "O", "Zn", "O", "Zn", "O", "Zn", "O", "Zn", "O", "Zn", "O", "Zn", "O", "Zn", "O", "Zn", "O", "Zn", "Zn", "Zn", "O", "O", "O", "O", "Zn", "O", "Zn", "O", "Zn", "Zn", "Zn", "O", "O", "Zn", "O", "Zn", "O", "O", "Zn", "O", "Zn", "Zn", "Zn", "O", "Zn", "O", "O", "Ta", "Ta", "Rh", "Rh", "Rh", "Rh", "Rh", "Rh", "Rh", "Rh", "Rh", "Rh", "Rh", "Rh", "Ta", "Ta", "Rh", "Rh", "Rh", "Rh", "Rh", "Rh", "Ta", "Ta", "Rh", "Rh", "Rh", "Rh", "Rh", "Rh", "Ta", "Ta"], "cartesian_positions_angstrom": [[-4.604, 1.999, -16.288], [-9.45, 4.618, -16.265], [-7.028, 3.314, -16.351], [-2.096, 3.343, -16.346], [-4.534, 4.605, -16.328], [-2.18, 0.709, -16.24], [-9.409, 1.999, -16.259], [-6.977, 0.709, -16.267], [-5.508, 3.314, -14.189], [-3.053, 2.25, -14.154], [-7.889, 4.53, -14.142], [-0.598, 0.676, -14.121], [-5.363, 0.655, -14.127], [-0.522, 3.282, -14.042], [-7.742, 1.86, -13.9], [-2.937, 4.894, -13.42], [-4.361, 0.176, -12.144], [-1.676, 0.289, -12.049], [-4.555, 2.347, -12.101], [-7.877, 1.341, -12.076], [-1.712, 2.396, -12.018], [-8.862, 3.299, -11.954], [-8.063, 0.242, -10.416], [-4.852, 3.059, -10.31], [-4.83, 5.048, -10.274], [-1.661, 3.089, -10.174], [-8.187, 3.475, -10.17], [-1.6, 5.071, -10.152], [-6.416, 0.622, -9.414], [-6.547, 2.617, -9.432], [-9.694, 0.644, -9.356], [-3.244, 0.494, -9.296], [-3.287, 2.464, -9.25], [-9.723, 2.607, -9.236], [-6.48, 5.212, -7.532], [-6.486, 3.226, -7.536], [-9.692, 5.223, -7.472], [-3.259, 3.186, -7.433], [-3.247, 5.163, -7.41], [-0.009, 3.249, -7.403], [-8.072, 0.632, -6.558], [-1.609, 0.608, -6.542], [-4.882, 0.604, -6.544], [-4.906, 2.584, -6.536], [-8.072, 2.614, -6.532], [-1.631, 2.585, -6.504], [-4.863, -0.002, -4.665], [-4.863, 3.242, -4.679], [-1.617, 0.001, -4.66], [-1.622, 3.25, -4.657], [-8.094, 0.01, -4.677], [-8.094, 3.254, -4.673], [-6.478, 2.62, -3.74], [-6.478, 0.64, -3.74], [-3.239, 2.62, -3.74], [-3.239, 0.64, -3.74], [0.0, 2.62, -3.74], [0.0, 0.64, -3.74], [-3.239, 0.008, -1.87], [-3.239, 3.253, -1.87], [0.0, 0.008, -1.87], [0.0, 3.253, -1.87], [-6.478, 0.008, -1.87], [-6.478, 3.253, -1.87], [-4.858, 2.62, -0.935], [-4.858, 0.64, -0.935], [-1.619, 2.62, -0.935], [-1.619, 0.64, -0.935], [-8.097, 2.62, -0.935], [-8.097, 0.64, -0.935], [-1.619, 0.008, 0.935], [-1.619, 3.253, 0.935], [-8.097, 0.008, 0.935], [-8.097, 3.253, 0.935], [-4.858, 0.008, 0.935], [-4.858, 3.253, 0.935], [-3.239, 2.62, 1.87], [-3.239, 0.64, 1.87], [0.0, 2.62, 1.87], [0.0, 0.64, 1.87], [-6.478, 2.62, 1.87], [-6.478, 0.64, 1.87], [0.0, 0.008, 3.74], [0.0, 3.253, 3.74], [-6.478, 0.008, 3.74], [-6.478, 3.253, 3.74], [-3.239, 0.008, 3.74], [-3.239, 3.253, 3.74], [-1.615, 2.612, 4.666], [-1.615, 0.631, 4.679], [-8.1, 2.624, 4.678], [-8.1, 0.643, 4.672], [-4.861, 2.615, 4.661], [-4.856, 0.638, 4.657], [-4.848, 5.203, 6.505], [-8.123, 5.233, 6.533], [-1.572, 5.202, 6.537], [-1.596, 3.222, 6.544], [-4.869, 3.226, 6.542], [-8.122, 3.251, 6.558], [-6.47, 0.643, 7.404], [-3.231, 2.557, 7.411], [-3.22, 0.581, 7.434], [-6.503, 2.618, 7.474], [-9.709, 0.62, 7.536], [-9.715, 2.606, 7.533], [-6.472, 5.23, 9.237], [-3.192, 5.087, 9.252], [-3.235, 3.117, 9.296], [-6.501, 3.266, 9.357], [-9.649, 5.24, 9.432], [-0.063, 3.245, 9.414], [-4.879, 2.47, 10.154], [-8.009, 0.873, 10.171], [-4.818, 0.487, 10.175], [-1.649, 2.446, 10.276], [-1.627, 0.457, 10.312], [-8.132, 2.867, 10.418], [-7.334, 0.698, 11.955], [-4.767, 5.021, 12.02], [-8.318, 3.965, 12.078], [-1.923, 4.972, 12.103], [-4.8, 2.912, 12.051], [-2.116, 2.801, 12.146], [-3.539, 2.292, 13.423], [-8.45, 4.484, 13.903], [-5.957, 0.679, 14.045], [-5.877, 3.299, 14.124], [-1.113, 3.279, 14.128], [-8.305, 1.928, 14.144], [-3.424, 4.876, 14.155], [-0.967, 0.712, 14.192], [-9.216, 3.333, 16.269], [-6.782, 4.622, 16.262], [-4.294, 3.333, 16.243], [-1.941, 2.003, 16.331], [-4.38, 0.741, 16.349], [-9.163, 0.712, 16.354], [-6.743, 2.015, 16.268], [-1.873, 4.623, 16.291], [-7.617, 3.316, 18.511], [-2.756, 0.717, 18.548], [-5.182, 2.034, 18.555], [-0.313, 4.628, 18.556], [-7.6, 0.704, 18.534], [-2.764, 3.333, 18.538], [-5.187, 4.64, 18.484], [-0.357, 2.012, 18.521], [-6.025, 0.72, 20.765], [-1.189, 3.317, 20.769], [-3.607, 4.647, 20.747], [-8.476, 2.014, 20.747], [-6.033, 3.33, 20.755], [-1.172, 0.703, 20.791], [-3.602, 2.027, 20.819], [-8.432, 4.624, 20.782]]}}], "notes_on_the_results": {"notes": ["at electron barriers under 0.37 eV the Fermi level is inside r²SCAN's own conduction band, whose electrons may hold the barrier up"]}, "run_times": ["structure search with the learned potential PET-MAD (156 atoms): 646 s on 16 vCPUs (AMD EPYC).", "r²SCAN relaxation in our DFT code (156 atoms): 373 s on 16 vCPUs (Intel Xeon).", "r²SCAN single point in our DFT code (156 atoms): 2,066 s on 16 vCPUs (Intel Xeon)."]}